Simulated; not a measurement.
{"formula": "Ag2ZnCoF6", "space_group": "P2_1/c", "property": "infrared spectrum", "method": {"name": "r²SCAN+U (U = 2.3 eV on Co), from the harmonic vibrations at Γ and the Born charges, with those charges from Berry phases, and with the electronic permittivity in HSE06", "program": "dft", "known_error": "In our tests of r²SCAN on 200 measured infrared and Raman lines of 41 crystals, half of the frequencies were within 1.6% and nine in ten within 7%, soft ones worst, but no intensity was compared with a measurement; none of those tests was on a magnet."}, "notes": ["In our tests HSE06's electronic permittivity was 5% below the measured one in MnO, and 7 to 25% below PBEsol+U's in four oxides.", "By symmetry, the optical modes are 12Ag + 12Bg, seen in Raman spectra alone; and 17Au + 16Bu, seen in infrared spectra alone.", "Only a few kinds of bond are examined in naming a mode's motion, so it may also stretch others.", "The magnetic order has less symmetry than the atoms, and the modes are averaged over its domains, so any splitting that it causes is left out.", "The lines are at their harmonic, transverse frequencies. Stability away from Γ wasn't calculated. Intensities are areas, averaged over directions and for a mole of the formula as it's written. A relative one has the largest as 100, and is null where symmetry forbids the line. Brackets give the direction of the field that is absorbed. Only the main shares of the kinetic energy are given.", "The remaining notes are on the crystal's structure and ground state.", "In our tests on five chlorides and bromides, the gap in r²SCAN with a U was up to 1.5 eV too narrow. We have tested no fluoride, whose gap may be several eV too narrow.", "r²SCAN+U can choose the wrong magnetic order, or give one to a crystal that really has none."], "caution": "Some of these results are doubtful; see the notes after them.", "values": {"infrared_active_lines": 33, "strongest_line_cm-1": 197, "its_intensity_km_per_mol": 265, "total_intensity_km_per_mol": 2109, "highest_polar_longitudinal_frequency_cm-1": 488, "lines": [{"frequency_cm-1": 44, "symmetry": "Ag", "relative_intensity": null, "raman_active": true, "kinetic_energy": "F 52%, Ag 48%"}, {"frequency_cm-1": 55, "symmetry": "Au (∥ b)", "relative_intensity": 0, "raman_active": false, "kinetic_energy": "Ag 81%"}, {"frequency_cm-1": 66, "symmetry": "Bu (⊥ b)", "relative_intensity": 0, "raman_active": false, "kinetic_energy": "Ag 87%"}, {"frequency_cm-1": 71, "symmetry": "Bg", "relative_intensity": null, "raman_active": true, "kinetic_energy": "F 94%"}, {"frequency_cm-1": 72, "symmetry": "Bg", "relative_intensity": null, "raman_active": true, "kinetic_energy": "Ag 85%, F 15%"}, {"frequency_cm-1": 72, "symmetry": "Au (∥ b)", "relative_intensity": 3, "raman_active": false, "kinetic_energy": "Ag 84%"}, {"frequency_cm-1": 73, "symmetry": "Ag", "relative_intensity": null, "raman_active": true, "kinetic_energy": "Ag 65%, F 35%"}, {"frequency_cm-1": 74, "symmetry": "Bg", "relative_intensity": null, "raman_active": true, "kinetic_energy": "F 73%, Ag 27%"}, {"frequency_cm-1": 76, "symmetry": "Ag", "relative_intensity": null, "raman_active": true, "kinetic_energy": "Ag 98%"}, {"frequency_cm-1": 84, "symmetry": "Bu (⊥ b)", "relative_intensity": 7, "raman_active": false, "kinetic_energy": "F 43%, Zn 26%, Co 22%"}, {"frequency_cm-1": 87, "symmetry": "Bg", "relative_intensity": null, "raman_active": true, "kinetic_energy": "Ag 97%"}, {"frequency_cm-1": 92, "symmetry": "Bg", "relative_intensity": null, "raman_active": true, "kinetic_energy": "Ag 69%, F 31%"}, {"frequency_cm-1": 99, "symmetry": "Bu (⊥ b)", "relative_intensity": 8, "raman_active": false, "kinetic_energy": "Ag 40%, Zn 23%, Co 22%"}, {"frequency_cm-1": 101, "symmetry": "Au (∥ b)", "relative_intensity": 5, "raman_active": false, "kinetic_energy": "Ag 34%, Zn 27%, F 24%"}, {"frequency_cm-1": 102, "symmetry": "Ag", "relative_intensity": null, "raman_active": true, "kinetic_energy": "Ag 81%, F 19%"}, {"frequency_cm-1": 102, "symmetry": "Au (∥ b)", "relative_intensity": 3, "raman_active": false, "kinetic_energy": "Ag 30%, F 26%, Co 25%"}, {"frequency_cm-1": 111, "symmetry": "Bu (⊥ b)", "relative_intensity": 7, "raman_active": false, "kinetic_energy": "Ag 45%, Zn 20%, F 19%"}, {"frequency_cm-1": 117, "symmetry": "Au (∥ b)", "relative_intensity": 1, "raman_active": false, "kinetic_energy": "Zn 49%, Co 34%, F 16%"}, {"frequency_cm-1": 140, "symmetry": "Au (∥ b)", "relative_intensity": 2, "raman_active": false, "kinetic_energy": "F 91%"}, {"frequency_cm-1": 146, "symmetry": "Ag", "relative_intensity": null, "raman_active": true, "kinetic_energy": "F 99%"}, {"frequency_cm-1": 156, "symmetry": "Ag", "relative_intensity": null, "raman_active": true, "kinetic_energy": "F 99%"}, {"frequency_cm-1": 157, "symmetry": "Au (∥ b)", "relative_intensity": 0, "raman_active": false, "kinetic_energy": "F 86%"}, {"frequency_cm-1": 161, "symmetry": "Bu (⊥ b)", "relative_intensity": 12, "raman_active": false, "kinetic_energy": "F 68%, Zn 22%"}, {"frequency_cm-1": 169, "symmetry": "Bu (⊥ b)", "relative_intensity": 14, "raman_active": false, "kinetic_energy": "F 85%"}, {"frequency_cm-1": 171, "symmetry": "Bu (⊥ b)", "relative_intensity": 4, "raman_active": false, "kinetic_energy": "F 87%"}, {"frequency_cm-1": 175, "symmetry": "Au (∥ b)", "relative_intensity": 83, "raman_active": false, "kinetic_energy": "F 63%, Zn 21%"}, {"frequency_cm-1": 181, "symmetry": "Bg", "relative_intensity": null, "raman_active": true, "kinetic_energy": "F 92%"}, {"frequency_cm-1": 197, "symmetry": "Bu (⊥ b)", "relative_intensity": 100, "raman_active": false, "kinetic_energy": "F 60%, Zn 24%"}, {"frequency_cm-1": 200, "symmetry": "Au (∥ b)", "relative_intensity": 12, "raman_active": false, "kinetic_energy": "F 57%, Zn 29%"}, {"frequency_cm-1": 206, "symmetry": "Ag", "relative_intensity": null, "raman_active": true, "kinetic_energy": "F 97%"}, {"frequency_cm-1": 208, "symmetry": "Bg", "relative_intensity": null, "raman_active": true, "kinetic_energy": "F 96%"}, {"frequency_cm-1": 209, "symmetry": "Au (∥ b)", "relative_intensity": 43, "raman_active": false, "kinetic_energy": "F 56%, Co 22%, Zn 17%"}, {"frequency_cm-1": 212, "symmetry": "Bu (⊥ b)", "relative_intensity": 58, "raman_active": false, "kinetic_energy": "Zn 40%, F 35%, Co 19%"}, {"frequency_cm-1": 225, "symmetry": "Au (∥ b)", "relative_intensity": 7, "raman_active": false, "kinetic_energy": "F 57%, Co 25%"}, {"frequency_cm-1": 241, "symmetry": "Bu (⊥ b)", "relative_intensity": 12, "raman_active": false, "kinetic_energy": "F 63%, Co 20%"}, {"frequency_cm-1": 242, "symmetry": "Au (∥ b)", "relative_intensity": 2, "raman_active": false, "kinetic_energy": "Co 44%, Zn 33%, F 23%"}, {"frequency_cm-1": 247, "symmetry": "Ag", "relative_intensity": null, "raman_active": true, "kinetic_energy": "F 99%"}, {"frequency_cm-1": 250, "symmetry": "Bu (⊥ b)", "relative_intensity": 40, "raman_active": false, "kinetic_energy": "Co 38%, Zn 37%, F 24%"}, {"frequency_cm-1": 251, "symmetry": "Bg", "relative_intensity": null, "raman_active": true, "kinetic_energy": "F 97%"}, {"frequency_cm-1": 262, "symmetry": "Ag", "relative_intensity": null, "raman_active": true, "kinetic_energy": "F 98%"}, {"frequency_cm-1": 263, "symmetry": "Bu (⊥ b)", "relative_intensity": 47, "raman_active": false, "kinetic_energy": "Co 45%, F 35%, Zn 19%"}, {"frequency_cm-1": 273, "symmetry": "Bu (⊥ b)", "relative_intensity": 38, "raman_active": false, "kinetic_energy": "F 53%, Co 30%, Zn 17%"}, {"frequency_cm-1": 284, "symmetry": "Au (∥ b)", "relative_intensity": 0, "raman_active": false, "kinetic_energy": "F 47%, Co 30%, Zn 23%"}, {"frequency_cm-1": 290, "symmetry": "Bg", "relative_intensity": null, "raman_active": true, "kinetic_energy": "F 100%"}, {"frequency_cm-1": 299, "symmetry": "Bg", "relative_intensity": null, "raman_active": true, "kinetic_energy": "F 100%", "motion": "stretches Co–F and Zn–F"}, {"frequency_cm-1": 300, "symmetry": "Ag", "relative_intensity": null, "raman_active": true, "kinetic_energy": "F 100%", "motion": "stretches Zn–F and Co–F"}, {"frequency_cm-1": 304, "symmetry": "Ag", "relative_intensity": null, "raman_active": true, "kinetic_energy": "F 100%", "motion": "stretches Co–F and Zn–F"}, {"frequency_cm-1": 329, "symmetry": "Au (∥ b)", "relative_intensity": 4, "raman_active": false, "kinetic_energy": "F 57%, Zn 23%, Co 19%"}, {"frequency_cm-1": 403, "symmetry": "Bu (⊥ b)", "relative_intensity": 8, "raman_active": false, "kinetic_energy": "F 86%", "motion": "stretches Co–F and Zn–F"}, {"frequency_cm-1": 406, "symmetry": "Au (∥ b)", "relative_intensity": 78, "raman_active": false, "kinetic_energy": "F 86%", "motion": "stretches Co–F and Zn–F"}, {"frequency_cm-1": 415, "symmetry": "Au (∥ b)", "relative_intensity": 8, "raman_active": false, "kinetic_energy": "F 82%", "motion": "stretches Co–F and Zn–F"}, {"frequency_cm-1": 420, "symmetry": "Bu (⊥ b)", "relative_intensity": 90, "raman_active": false, "kinetic_energy": "F 84%", "motion": "stretches Co–F and Zn–F"}, {"frequency_cm-1": 422, "symmetry": "Au (∥ b)", "relative_intensity": 15, "raman_active": false, "kinetic_energy": "F 84%", "motion": "stretches Co–F and Zn–F"}, {"frequency_cm-1": 425, "symmetry": "Bu (⊥ b)", "relative_intensity": 85, "raman_active": false, "kinetic_energy": "F 86%", "motion": "stretches Co–F and Zn–F"}, {"frequency_cm-1": 428, "symmetry": "Bg", "relative_intensity": null, "raman_active": true, "kinetic_energy": "F 99%", "motion": "stretches Co–F and Zn–F"}, {"frequency_cm-1": 474, "symmetry": "Bg", "relative_intensity": null, "raman_active": true, "kinetic_energy": "F 100%", "motion": "stretches Zn–F and Co–F"}, {"frequency_cm-1": 505, "symmetry": "Ag", "relative_intensity": null, "raman_active": true, "kinetic_energy": "F 100%", "motion": "stretches Zn–F and Co–F"}]}, "structure": {"cell": {"a": 5.626, "b": 5.623, "c": 9.706, "beta": 125.62}, "sites": [["Ag", "4e", 0.2583, 0.0326, 0.7501], ["Zn", "2a", 0, 0, 0], ["Co", "2d", 0.5, 0, 0.5], ["F", "4e", 0.1641, 0.0183, 0.2489], ["F", "4e", 0.2608, 0.7172, 0.0458], ["F", "4e", 0.3241, 0.217, 0.0427]], "relaxed_in": "r²SCAN+U (U = 2.3 eV on Co)", "starting_structure": "a calculated one from the Alexandria database"}, "ground_state": {"method": "r²SCAN+U", "program": "dft", "energy_above_hull_meV_per_atom": 0, "magnetic_order": "antiferromagnetic"}, "notes_on_the_results": {"notes": ["The second strongest line, at 420 cm⁻¹, is 90% as strong as the strongest, so a small error could make them change places.", "The Born charges, as means over directions and each element's atoms, are 1.40 for Ag, 2.38 for Zn, 2.29 for Co and −1.25 for F. A line's dipole needn't follow from the mean Born charges, since their principal values run from −1.59 to −0.99 for F."]}, "run_times": {"this_property": ["r²SCAN+U finite-difference Γ-point phonons with their ground state (40 atoms, 32 k-points, spin-polarised): 96 min on 16 vCPUs (AMD EPYC).", "r²SCAN+U single point with Berry-phase polarisation, 61 runs (40 atoms, 4×4×4 k-mesh, spin-polarised): 65 s to 4.9 min each on 16 vCPUs, summing to 2.6 h.", "HSE06 single point (40 atoms, 12 k-points, spin-polarised): 22 min on 16 vCPUs (AMD EPYC).", "HSE06 DFPT permittivity and Born charges with their ground state (40 atoms, 12 k-points, further k-points of its own for the field's response, spin-polarised): 27 min on 32 vCPUs (AMD EPYC).", "Together these used 87 vCPU-hours."]}}